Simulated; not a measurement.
{"formula": "La4CuIn", "space_group": "C2/c", "property": "orbital make-up of the electronic states", "method": {"name": "r²SCAN, with Löwdin's projections of the states", "program": "our DFT code", "known_error": "In our tests on 61 crystals, our DFT code and VASP agreed within 0.05 eV on a centre and 1 point on a share nine times in ten, but another choice of orbitals often changes a share by 10 to 60% of itself, and typically moves a centre by 0.1 eV, or by 0.3 for an early metal's d and 0.7 for a metal's p."}, "notes": ["Our DFT code projects the states on free atoms' orbitals, made orthogonal by Löwdin's method, and our own script averages over energy, so counts and shares are approximate.", "A shell's centre is the mean energy of the middle 80% of its filled states, over all its element's atoms, and its marks are the means around their 10% and 90% points. Its count includes its share of the bonds, so a formally empty shell has one too.", "Energies are from the Fermi level, and states are counted down to −12 eV, or −17 for La 5d, In 5s and In 5p. A shell may have gaps between its marks, so its centre is a mean and needn't be a level. Weight in a distant band can pull a mark far out, and the centre too.", "Densities of states are of both spins, and are converged to about 5%, except beside narrow peaks and in dips. Those at the Fermi level are averaged over about 0.1 eV, so beside a steep edge they take in its tail.", "The rest of the states lies in shells that aren't named, such as most elements' outer s, or in no orbital, as between the atoms. Most metals' empty p shells aren't projected on, so their neighbours' counts and shares take in part of that weight.", "The d shell of La is wide enough to take in part of the neighbours' states, so its weight in the filled states and at the Fermi level can be too high.", "The f shell of La is empty in the free atom, so its count is mixed in from other states, and its weight in the filled states and at the Fermi level depends much on the projection.", "These states are calculated without spin–orbit coupling, which would split In 5p."], "values": {"filled_shells": {"La 5d": {"electrons_per_atom": 2.3, "centre_eV": -1.21, "lower_mark_eV": -3.8, "upper_mark_eV": -0.2}, "La 4f": {"electrons_per_atom": 0.1, "centre_eV": -0.9, "lower_mark_eV": -3.1, "upper_mark_eV": -0.1}, "Cu 3d": {"electrons_per_atom": 9.7, "centre_eV": -3.24, "lower_mark_eV": -3.4, "upper_mark_eV": -2.8}, "In 5s": {"electrons_per_atom": 1.2, "centre_eV": -5.36, "lower_mark_eV": -5.7, "upper_mark_eV": -4.2}, "In 5p": {"electrons_per_atom": 2.1, "centre_eV": -1.31, "lower_mark_eV": -2.1, "upper_mark_eV": -0.4}}, "states_at_the_fermi_level_per_eV_per_atom": 1.07, "mean_states_per_eV_per_atom_in_ranges_from_the_fermi_level": {"−1.5 to 0 eV": 1.0, "−0.3 to 0 eV": 0.9, "0 to 0.3 eV": 1.19, "0 to 1.5 eV": 1.37}, "shares_at_the_fermi_level_percent": {"La 5d": 71, "In 5p": 8, "La 4f": 7, "Cu 3d": 2, "the rest": 12}, "states_at_the_fermi_level_per_eV_per_atom_of_its_element": {"La 5d": 1.13, "La 4f": 0.11, "Cu 3d": 0.1, "In 5s": 0.032, "In 5p": 0.52}}, "structure": {"cell": {"a": 9.018, "b": 14.723, "c": 6.085, "beta": 113.88}, "sites": [["La", "8f", 0.1168, 0.1944, 0.076], ["La", "8f", 0.2202, 0.4219, 0.3571], ["Cu", "4e", 0, 0.995, 0.25], ["In", "4e", 0, 0.6134, 0.25]], "relaxed_in": "r²SCAN", "starting_structure": "a calculated one from the Alexandria database"}, "ground_state": {"method": "r²SCAN", "program": "our DFT code", "energy_above_hull_meV_per_atom": 75, "magnetic_order": "none"}, "notes_on_the_results": {"notes": ["Within 1.5 eV of the Fermi level the density of states, per eV and atom and averaged over about 0.1 eV, is highest (1.72) at +0.70 eV. Within 1.5 eV of the Fermi level it is lowest (0.74) at −1.25 eV."]}, "run_times": {"this_property": ["Our DFT code, r²SCAN single point with density of states (12 atoms, 7×7×7 k-mesh, 12×12×12 k-mesh for the density of states): 3.7 min on 16 vCPUs (Intel Xeon)."]}}